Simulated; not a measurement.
{"formula": "AgBiTe2", "space_group": "Pnma", "property": "spin–orbit splittings at the band edges", "method": {"name": "r²SCAN with spin–orbit coupling", "program": "dft", "known_error": "In our tests on 11 semiconductors with no atom heavier than tellurium, r²SCAN's split-off energies were typically 5% under the measured ones (in Carrier and Wei, arXiv:cond-mat/0403409), while its gaps are usually too narrow, and its spin splittings have had only one test against measurement (Sakano et al., arXiv:1205.3005)."}, "notes": ["The bands, and so the gap, were made self-consistent with spin–orbit coupling, with no atom moved.", "The crystal has an inversion, which with time reversal keeps every level twofold, so no band's spins are split.", "Coordinates of k are in the reciprocal axes of the conventional cell.", "The remaining notes are on the crystal's structure and ground state.", "The ground state's band edges weren't searched for again with spin–orbit coupling, so its gap with that may be too wide. The ground state's two gaps alone don't show whether spin–orbit coupling has inverted the bands.", "r²SCAN+rVV10 puts Cu's and Ag's filled d levels too high, so such a compound's gap is typically 0.6 to 1.1 eV too narrow, and can close.", "With spin–orbit coupling a gap in r²SCAN+rVV10 is usually too narrow, unless the bands are inverted, so it needn't be nearer the real one than the gap without."], "caution": "Some of these results are doubtful; see the notes after them.", "values": {"r²SCAN_gap_without_the_coupling_eV": 0.85, "r²SCAN_gap_with_the_coupling_eV": 0.35, "valence_top_at": "near k = (0.22, 0.01, 0.14)", "conduction_bottom_at": "Γ", "valence_spin_splitting_meV": 0, "valence_spin_splitting_coefficient_α_eV_Å": 0, "conduction_spin_splitting_meV": 0, "conduction_spin_splitting_coefficient_α_eV_Å": 0}, "measured": ["Measured on AgBiTe2 (rocksalt (B1), Fm-3m): band gap 0.3 eV."], "structure": {"cell": {"a": 7.463, "b": 4.492, "c": 15.37}, "sites": [["Ag", "4c", 0.253, 0.25, 0.2072], ["Bi", "4c", 0.25, 0.25, 0.9827], ["Te", "4c", 0.0943, 0.25, 0.6149], ["Te", "4c", 0.4098, 0.25, 0.3678]], "relaxed_in": "r²SCAN+rVV10", "starting_structure": "a calculated one from the Alexandria database"}, "ground_state": {"method": "r²SCAN+rVV10", "program": "dft", "energy_above_hull_meV_per_atom": 62, "magnetic_order": "none"}, "notes_on_the_results": {"notes": ["In so narrow a gap the coupling may have inverted the bands, which this calculation doesn't check.", "Without the coupling, neither edge is a threefold level that lies clear of the other bands, so no split-off energy is given.", "The remaining notes are on the crystal's structure and ground state.", "The crystal's relaxation moved far from the starting structure.", "Another structure of this formula, one from the Materials Project in space group R-3m, lies 49 meV per atom below the crystal."]}, "run_times": {"this_property": ["r²SCAN single point, 2 runs (16 atoms): 17 s (24 k-points) and 34 s (80 k-points) on 4 vCPUs (Intel Xeon).", "r²SCAN single point with band energies, 3 runs (16 atoms, 48 k-points): from 8 s (bands at 23 k-points) to 30 s (bands at 71 k-points) on 16 vCPUs, summing to 52 s.", "r²SCAN+SOC single point with band energies (16 atoms, 30 k-points, with a search for the band edges over many further k-points): 39 s on 16 vCPUs (Intel Xeon).", "Together these used 28 vCPU-minutes."]}}